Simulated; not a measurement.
{"formula": "ThPu2C2", "space_group": "R-3m", "property": "plasma frequency and Fermi velocity", "method": {"name": "r²SCAN", "program": "The DFT code and BoltzTraP2 26.3.1", "known_error": "In our tests on 28 metals, its plasma frequencies missed the measured ones by 13% in the median and were mostly too high, most of all in the magnets Fe and FeSn, at 1.7 and 2.6 times the measured."}, "notes": ["BoltzTraP2 interpolated the bands from 840 irreducible k-points. The sums over the Fermi surface are at 300 K, without spin–orbit coupling. The plasma frequency is Drude's, unscreened. All electrons are taken to have one mean free path λ, which isn't calculated. Correlations that make electrons heavier are left out.", "In reality an actinide's 5f bands are much changed by spin–orbit coupling and by correlation, which are left out, so these figures are only a rough guide wherever those bands reach the Fermi level.", "These are the figures of the magnetic order that is given, and can change much with that order.", "The remaining notes are on the crystal's structure and ground state.", "A partly filled 5f shell has several states in r²SCAN, and a calculation can end in one that is up to 0.1 eV per atom above the lowest, with another gap and another ranking of the magnetic orders. In our tests, r²SCAN's volumes for metals with moments on plutonium ran from 6% too small to 10% too large.", "The ground state's moments on plutonium are the spins alone, without the orbital moments that spin–orbit coupling brings. The real moments on plutonium, and their order, may be quite different, and in many such metals they vanish.", "DFT can miss strong correlation in the 5f bands of plutonium, so the real states at the Fermi level may be quite different."], "caution": "The crystal's structure or ground state is in some doubt; see the notes after the results.", "values": {"plasma_frequency_eV": 1.29, "rms_fermi_velocity_1e5_m_per_s": 0.94, "resistivity_times_mean_free_path_1e-16_ohm_m2": 31.9, "lowest_plasma_frequency_eV": 0.26, "highest_plasma_frequency_eV": 1.57, "resistivity_times_mean_free_path_along_best_axis_1e-16_ohm_m2": 21.8, "resistivity_times_mean_free_path_along_worst_axis_1e-16_ohm_m2": 461}, "structure": {"cell": {"a": 3.608, "c": 28.944}, "sites": [["Th", "3a", 0, 0, 0], ["Pu", "6c", 0, 0, 0.2318], ["C", "6c", 0, 0, 0.3921]], "relaxed_in": "r²SCAN", "starting_structure": "a calculated one from the Open Quantum Materials Database"}, "ground_state": {"method": "r²SCAN", "program": "dft", "energy_above_hull_meV_per_atom": 10, "magnetic_order": "antiferromagnetic"}, "notes_on_the_results": {"notes": ["The plasma frequency is 1.57 eV in the ab plane and 0.26 along c, with a root mean square of 1.29. On their own k-mesh, these sums have 1.58 states per eV and atom at the Fermi level.", "The resistivity times λ is 21.8 × 10⁻¹⁶ Ω m² in the ab plane and 461 along c, with a harmonic mean of 31.9.", "The remaining notes are on the crystal's structure and ground state.", "The crystal's relaxation moved far from the starting structure.", "Only some starts reach its moments, and DFT often gives such a metal moments that the real one lacks, so this one's may not be real.", "Spin–orbit coupling takes the ground state's density of states at the Fermi level from 1.34 to 1.67 per eV per atom. So large a change may come from a sharp peak, and is then unreliable."]}, "run_times": {"this_property": ["r²SCAN single point with band energies, 8 runs (10 atoms, 484 k-points, spin-polarised): from 27 s (bands at 42 k-points) to 2.1 min (bands at 266 k-points) on 16 vCPUs, summing to 11 min.", "BoltzTraP2, band interpolation and Boltzmann transport, 4 runs (10 atoms, 18 bands): from 5 s (42 irreducible k-points) to 9 s (840 irreducible k-points) on 4 vCPUs (Intel Xeon), summing to 25 s.", "Together these used 3.0 vCPU-hours."]}}